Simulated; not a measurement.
{"formula": "Sc3TaNb2C6", "space_group": "C2/m", "property": "plasma frequency and Fermi velocity", "method": {"name": "r²SCAN", "program": "The DFT code and BoltzTraP2 26.3.1", "known_error": "In our tests on 28 metals, its plasma frequencies missed the measured ones by 13% in the median and were mostly too high, most of all in the magnets Fe and FeSn, at 1.7 and 2.6 times the measured."}, "notes": ["BoltzTraP2 interpolated the bands from 1233 irreducible k-points. The sums over the Fermi surface are at 300 K, without spin–orbit coupling. The plasma frequency is Drude's, unscreened. All electrons are taken to have one mean free path λ, which isn't calculated. Correlations that make electrons heavier are left out."], "structure": {"cell": {"a": 5.541, "b": 9.599, "c": 5.614, "beta": 109.25}, "sites": [["Sc", "2a", 0, 0, 0], ["Sc", "4g", 0, 0.3329, 0], ["Ta", "2d", 0, 0.5, 0.5], ["Nb", "4h", 0, 0.1666, 0.5], ["C", "4i", 0.2463, 0, 0.7349], ["C", "8j", 0.2443, 0.334, 0.735]], "relaxed_in": "r²SCAN", "starting_structure": "a calculated one from the Alexandria database"}, "values": {"plasma_frequency_eV": 3.48, "rms_fermi_velocity_1e5_m_per_s": 6.53, "resistivity_times_mean_free_path_1e-16_ohm_m2": 27.3, "lowest_plasma_frequency_eV": 3.32, "highest_plasma_frequency_eV": 3.59, "resistivity_times_mean_free_path_along_best_axis_1e-16_ohm_m2": 25.9, "resistivity_times_mean_free_path_along_worst_axis_1e-16_ohm_m2": 29.6}, "ground_state": {"method": "r²SCAN", "program": "dft", "energy_above_hull_meV_per_atom": 1, "magnetic_order": "none"}, "notes_on_the_results": {"notes": ["The plasma frequency is 3.59 eV at 8° from a, 3.53 along b and 3.32 at 8° from the normal to the ab plane, with a root mean square of 3.48. On their own k-mesh, these sums have 0.13 states per eV and atom at the Fermi level.", "The resistivity times λ is 25.9 × 10⁻¹⁶ Ω m² at 6° from a, 26.6 along b and 29.6 at 6° from the normal to the ab plane, with a harmonic mean of 27.3."]}, "run_times": {"this_property": ["r²SCAN single point with band energies, 5 runs (12 atoms, 288 k-points): from 13 s (bands at 159 k-points) to 23 s (bands at 1,233 k-points) on 16 vCPUs (AMD EPYC), summing to 82 s.", "BoltzTraP2, band interpolation and Boltzmann transport, 3 runs (12 atoms, 6 bands): from 5 s (159 irreducible k-points) to 10 s (1,233 irreducible k-points) on 4 vCPUs (AMD EPYC), summing to 22 s.", "Together these used 23 vCPU-minutes."]}}